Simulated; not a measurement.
{"fragment": "CoCl", "formula": "CoCl", "face": "CoSi₂(110)", "about": "Part of a network of reactions for the thermal atomic layer deposition of CoSi2 on itself. The slab was cut from the crystal at rev-vdW-DF2's lattice (a = 5.349 Å), and is 7.6 Å thick, with its lowest 60% of atoms held and Co and Si outermost. In rev-vdW-DF2 its surface energy is 16% above that of the lowest face that was tried, (111), at chemical potentials midway between those of the film's equilibria with its two neighbouring solids. In rev-vdW-DF2's tests of this slab with Cl, CO and an adatom, a finer k-mesh than the energies' moved an energy of adsorption by up to 0.03 eV (1.8%), a wider cell (where the site was the same) by 0.02 eV (1.3%), and more held layers by 0.03 eV (1.8%), where the percentages are of those energies' mean size.", "method": "Plane-wave PAW DFT. rev-vdW-DF2 made the structures and vibrations, from starts that learned potentials proposed, and r²SCAN+rVV10, optB88-vdW and RPBE are single points on those structures. optB88-vdW is close kin to rev-vdW-DF2, so their agreement shows little, and RPBE has no dispersion, so it binds large fragments too weakly. A star marks what is adsorbed. Each fragment is alone in its cell on a clean face, where a film that grows is crowded and rough. Energies are electronic, with no zero-point energy unless they say so. The slab is Co30Si60, with its lowest 54 atoms held, in a cell of 1.21 nm² by 22.5 Å, with a dipole correction. Its k-mesh is 2×2 shifted for structures and 3×3 shifted for energies, which are extrapolated from a Gaussian smearing of 0.2 eV. Each energy had a search for lower electronic states. rev-vdW-DF2's also tested for a magnet, and the other methods have spin only where it found one. Free molecules and solids were relaxed in rev-vdW-DF2 too, in cells and meshes of their own, and each method has one cutoff for them and the slab. Atoms count as bonded within 1.22 times the sum of their covalent radii plus 0.1 Å, and hollows of different stacking aren't told apart. Wavenumbers are with the slab held still, so by the reduced mass the stretch of a bond to one of its atoms is too low, by up to about half where that atom is much the lighter.", "search": "The learned potential PET-MAD relaxed 40 starts, which were made by docking it at random sites. It then tried 16 changes to the lowest. Another learned potential relaxed 48 more starts. DFT relaxed 2 of the proposed structures.", "known_errors": ["Against 9 binding energies of H, O and small molecules on Ru, Rh and Ir, derived from measurements, the mean absolute error was 0.33 eV (29% of the mean size) in rev-vdW-DF2, 0.49 (43%) in r²SCAN+rVV10, 0.33 (29%) in optB88-vdW and 0.29 (25%) in RPBE. In rev-vdW-DF2, all of them were too strong. RPBE's error is mostly that of NH₃ and two alkanes, which it binds too weakly or not at all. In rev-vdW-DF2, 7 differences between them of over 0.2 eV (0.61 on average) were 25% off, and 100% had the right sign. So rev-vdW-DF2 missed our pass mark (0.2 eV and 25%, with differences under 50% off and 85% right in sign). Trends between faces are barely tested. No measured case had a halogen, a precursor or a large ligand, or was on Mo or a compound.", "In all 26 whole reactions that were checked against tabulated enthalpies (of metal halides, carbonyls and RuO₄), all four methods put the way from the gaseous precursor to the film too far uphill, by a mean 1.6 to 1.9 eV a molecule (47% to 57% of the mean size). Their spread doesn't show this error, and how it's shared among the steps is unknown.", "A random 75 early fragments were searched again, about three times as hard and from another seed. In rev-vdW-DF2 that found a state over 0.1 eV lower (3% of a mean formation energy) in 6 of them, by at most 0.8 eV. The larger ones among them had had about 50 to 65 starts on PET-MAD, where later ones have 112."], "formation_energy_eV": {"reaction": "Co(solid) + HCl(g) → CoCl* + 0.5 H2(g)", "rev-vdW-DF2": -1.77, "r²SCAN+rVV10": -1.79, "optB88-vdW": -1.66, "RPBE": -1.41, "range": "0.38 eV, 23% of their mean size (0.13 eV without RPBE)", "signs": "agree"}, "in_rev-vdW-DF2": {"bonded": "Co to 4 Co and 6 Si; Cl to 1 Co and 1 Si", "bonds_to_the_slab_Å": {"Co1–Si(s)": [2.35, 2.35, 2.37, 2.4, 2.48, 2.51], "Co1–Co(s)": [2.57, 2.6, 2.67, 2.7], "Cl2–Si(s)": [2.48], "Cl2–Co(s)": [2.5]}, "own_bonds_Å": {"Co1–Cl2": 2.38}, "bader_charge_e": -0.59, "bader_charges_e": {"Co1": -0.07, "Cl2": -0.52}, "work_function_eV": {"clean": 5.09, "with_it": 5.14}, "d_band_centre_of_the_bonded_atoms_when_clean_eV": -1.32, "largest_move_of_a_slab_atom_Å": 0.15, "wavenumbers_cm-1": "58 95 156 171 209 245", "poses_and_their_eV_above_it_on_the_structures_mesh": [["Co to 4 Co and 6 Si; Cl to 1 Co", 0.0], ["Co to 4 Co and 6 Si; Cl to 1 Co and 1 Si", 0.0]], "structure_Å": "Co1 0.00 0.00 0.00; Cl2 0.87 0.99 1.98; Co(s) -0.66 1.83 -1.83; Co(s) 0.55 -1.68 -1.87; Si(s) 1.26 0.53 -1.93; Si(s) -1.38 -0.39 -1.92; Co(s) -2.57 -0.82 -0.01; Co(s) 2.43 0.91 0.03; Si(s) -2.05 1.40 -0.03; Si(s) -0.74 -2.23 0.05; Si(s) 0.64 2.42 -0.04; Si(s) 1.91 -1.37 -0.03"}, "run_times": ["a search for a fragment's poses with the learned potential PET-MAD (92 atoms): 138 s on 16 vCPUs (AMD EPYC).", "relaxations with a learned potential, and not DFT (92 atoms): 5 s on one shared H100.", "rev-vdW-DF2 relaxation of a slab, 3 runs (90 to 92 atoms): 25 to 410 s each on 16 vCPUs (AMD EPYC, Intel Xeon).", "rev-vdW-DF2 single point on a slab, with a search for lower electronic states, 4 runs (90 to 92 atoms): 28 to 776 s each on 16 vCPUs (AMD EPYC, Intel Xeon).", "r²SCAN+rVV10 single point on a slab, with a search for lower electronic states, 2 runs (90 to 92 atoms): 123 to 234 s each on 16 vCPUs (AMD EPYC, Intel Xeon).", "optB88-vdW single point on a slab, with a search for lower electronic states, 2 runs (90 to 92 atoms): 46 to 62 s each on 16 vCPUs (AMD EPYC, Intel Xeon).", "RPBE single point on a slab, with a search for lower electronic states, 2 runs (90 to 92 atoms): 43 to 50 s each on 16 vCPUs (AMD EPYC, Intel Xeon).", "rev-vdW-DF2 force constants of an adsorbate by finite differences in the DFT code (92 atoms): 218 s on 16 vCPUs (Intel Xeon)."]}